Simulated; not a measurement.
{"formula": "SrCu2S2", "space_group": "Pnma", "property": "Bader charges", "method": {"name": "r²SCAN, with Bader's analysis of the density", "program": "our DFT code", "known_error": "In our tests on over 100 crystals, our DFT code's and VASP's mean charges of an element differed by 0.01 e in the median, and by about 0.3 e at most, in perchlorates, where our DFT code's match a calculation with all the electrons."}, "notes": ["A Bader charge is not an oxidation state: in a salt it's usually smaller, and in an alloy it also counts how the atoms share the space.", "Our own script averages the atoms' charges, and gives any maximum of the density on a bond between two like atoms of a non-metal or metalloid to those atoms.", "The remaining notes are on the crystal's structure and ground state.", "r²SCAN puts Cu's and Ag's filled d levels too high, so such a compound's gap is typically 0.6 to 1.1 eV too narrow, and can close."], "structure": {"cell": {"a": 9.212, "b": 3.893, "c": 10.034}, "sites": [["Sr", "4c", 0.249, 0.25, 0.1843], ["Cu", "4c", 0.0536, 0.25, 0.9005], ["Cu", "4c", 0.0757, 0.25, 0.4557], ["S", "4c", 0.3298, 0.25, 0.4692], ["S", "4c", 0.4812, 0.25, 0.8228]], "relaxed_in": "r²SCAN", "starting_structure": "a calculated one from the Open Quantum Materials Database"}, "values": {"mean_charges_e": {"Sr": 1.5, "Cu": 0.4, "S": -1.15}, "mean_basin_volumes_Å3": {"Sr": 17.8, "Cu": 13.1, "S": 23.0}}, "ground_state": {"method": "r²SCAN", "program": "our DFT code", "energy_above_hull_meV_per_atom": 12, "magnetic_order": "none"}, "notes_on_the_results": {"notes": ["The remaining notes are on the crystal's structure and ground state.", "An estimate puts this formula's other structure higher. It rests on a stored DFT result in VASP's r²SCAN+rVV10, shifted by a fit to the scale of our DFT code's r²SCAN. Only the shift depends on a structure that a learned potential relaxed."]}, "run_times": {"this_property": ["Our DFT code, r²SCAN single point with Bader charges (20 atoms, 108 k-points): 42 s on 4 vCPUs (AMD EPYC)."]}}